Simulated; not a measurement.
{"formula": "SrPtIn", "space_group": "P2_1/m", "property": "orbital make-up of the electronic states", "method": {"name": "r²SCAN, with Löwdin's projections of the states", "program": "our DFT code", "known_error": "In our tests on 61 crystals, our DFT code and VASP agreed within 0.05 eV on a centre and 1 point on a share nine times in ten, but another choice of orbitals often changes a share by 10 to 60% of itself, and typically moves a centre by 0.1 eV, or by 0.3 for an early metal's d and 0.7 for a metal's p."}, "notes": ["Our DFT code projects the states on free atoms' orbitals, made orthogonal by Löwdin's method, and our own script averages over energy, so counts and shares are approximate.", "A shell's centre is the mean energy of the middle 80% of its filled states, over all its element's atoms, and its marks are the means around their 10% and 90% points. Its count includes its share of the bonds, so a formally empty shell has one too.", "Energies are from the Fermi level, and states are counted down to −12 eV, or −17 for In 5s and In 5p. A shell may have gaps between its marks, so its centre is a mean and needn't be a level. Weight in a distant band can pull a mark far out, and the centre too.", "Densities of states are of both spins, and are converged to about 5%, except beside narrow peaks and in dips. Those at the Fermi level are averaged over about 0.1 eV, so beside a steep edge they take in its tail.", "The rest of the states lies in shells that aren't named, such as most elements' outer s, or in no orbital, as between the atoms. Most metals' empty p shells aren't projected on, so their neighbours' counts and shares take in part of that weight.", "The empty d shell of Sr is projected on for the shares, and not for the counts.", "The d shell of Sr is wide enough to take in part of the neighbours' states, so its weight at the Fermi level can be too high.", "These states are calculated without spin–orbit coupling, which would split In 5p and Pt 5d."], "caution": "The crystal's structure or ground state is in some doubt; see the notes after the results.", "values": {"filled_shells": {"Pt 5d": {"electrons_per_atom": 9.3, "centre_eV": -2.99, "lower_mark_eV": -3.8, "upper_mark_eV": -2.2}, "In 5s": {"electrons_per_atom": 1.4, "centre_eV": -5.59, "lower_mark_eV": -7.8, "upper_mark_eV": -1.4}, "In 5p": {"electrons_per_atom": 2.3, "centre_eV": -2.67, "lower_mark_eV": -5.5, "upper_mark_eV": -0.3}}, "states_at_the_fermi_level_per_eV_per_atom": 0.54, "mean_states_per_eV_per_atom_in_ranges_from_the_fermi_level": {"−1.5 to 0 eV": 0.37, "−0.3 to 0 eV": 0.47, "0 to 0.3 eV": 0.46, "0 to 1.5 eV": 0.5}, "shares_at_the_fermi_level_percent": {"In 5p": 45, "Sr 4d": 26, "Pt 5d": 15, "In 5s": 4, "the rest": 11}, "states_at_the_fermi_level_per_eV_per_atom_of_its_element": {"Sr 4d": 0.42, "Pt 5d": 0.24, "In 5s": 0.063, "In 5p": 0.72}}, "structure": {"cell": {"a": 7.606, "b": 4.502, "c": 12.884, "beta": 89.84}, "sites": [["Sr", "2e", 0.0248, 0.25, 0.124], ["Sr", "2e", 0.1491, 0.25, 0.4214], ["Sr", "2e", 0.5272, 0.25, 0.2095], ["Pt", "2e", 0.2802, 0.25, 0.9238], ["Pt", "2e", 0.7246, 0.25, 0.4068], ["Pt", "2e", 0.7691, 0.25, 0.7473], ["In", "2e", 0.1421, 0.25, 0.7044], ["In", "2e", 0.51, 0.25, 0.5859], ["In", "2e", 0.6518, 0.25, 0.956]], "relaxed_in": "r²SCAN", "starting_structure": "a calculated one from the Alexandria database"}, "ground_state": {"method": "r²SCAN", "program": "our DFT code", "energy_above_hull_meV_per_atom": 15, "magnetic_order": "none"}, "notes_on_the_results": {"notes": ["Within 1.5 eV of the Fermi level the density of states, per eV and atom and averaged over about 0.1 eV, is highest (0.58) at +1.05 eV. Within 1.5 eV of the Fermi level it is lowest (0.26) at −1.15 eV.", "The remaining notes are on the crystal's structure and ground state.", "The crystal lies 15 meV per atom above another structure of this formula, one from the Materials Project in space group Pnma."]}, "run_times": {"this_property": ["Our DFT code, r²SCAN single point with density of states, 2 runs (18 atoms, 120 k-points, 675-point k-mesh for the density of states): 2.1 to 2.4 min each on 16 vCPUs (Intel Xeon).", "Of these, the runs added for the analysis of the shells (methods run: r²SCAN) used 39 vCPU-minutes.", "Of these, the runs added for the analysis of the Fermi level (methods run: r²SCAN) used 34 vCPU-minutes.", "A calculation may also rest on runs that weren't added for it."]}}